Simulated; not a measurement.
{"formula": "LiBiUS4", "space_group": "Imma", "property": "magnetic ordering temperature, exchange couplings and magnons", "method": {"name": "r²SCAN linear response, with a classical Monte Carlo", "program": "The DFT code and UppASD 6.0.2", "known_error": "Our tests had too few crystals with such spins to give its error."}, "notes": ["These values belong to the calculated collinear order, which may well not be the real one, and another order would have others.", "The spins are turned slightly, with all the electrons free to relax, and the energy is mapped on E = −Σ J e·e over pairs of unit vectors, so a positive J favours parallel spins.", "The response is on a k-mesh of 48 points, with 292 empty bands and a smearing of 0.05 eV.", "The Curie–Weiss temperature is much rougher than an ordering temperature, and can have the wrong sign where couplings compete.", "With the same couplings, quantum spins S would have mean-field and Curie–Weiss temperatures (S + 1)/S times as large as these classical ones.", "The remaining notes are on the crystal's structure and ground state.", "A partly filled 5f shell has several states in r²SCAN, and a calculation can end in one that is up to 0.1 eV per atom above the lowest, with another gap and another ranking of the magnetic orders.", "The ground state's moments on uranium are the spins alone, without the orbital moments that spin–orbit coupling brings. The real moments on uranium, and their order, may be quite different, or they may vanish.", "r²SCAN puts the filled 5f levels of uranium too high and the empty ones too low, so the real gap may be much wider than r²SCAN's.", "With spin–orbit coupling a gap in r²SCAN+rVV10 is usually too narrow, so it needn't be nearer the real one than the gap without.", "r²SCAN+rVV10 can choose the wrong magnetic order, or give one to a crystal that really has none."], "caution": "Some of these results are doubtful; see the notes after them.", "values": {"neel_temperature_K": null}, "structure": {"cell": {"a": 8.119, "b": 7.902, "c": 11.264}, "sites": [["Li", "4e", 0, 0.25, 0.6226], ["Bi", "4a", 0, 0, 0], ["U", "4c", 0.25, 0.25, 0.25], ["S", "8h", 0, 0.0179, 0.249], ["S", "8i", 0.2457, 0.25, 0.0117]], "relaxed_in": "r²SCAN+rVV10", "starting_structure": "a calculated one from the Alexandria database"}, "ground_state": {"method": "r²SCAN+rVV10", "program": "dft", "energy_above_hull_meV_per_atom": 27, "magnetic_order": "antiferromagnetic"}, "notes_on_the_results": {"notes": ["Because of the f moments of U, none of the figures below is given as a value.", "In this calculation it is an insulator. Its spins are U 2.00 μB, with what they induce around them. Spin–orbit coupling is left out, and the functional describes the f moments of U badly, so what follows may be far from the truth.", "The chief couplings in meV, each with the first atom's number of such neighbours and how their spins lie: U–U +4.06 (2 at 4.06 Å, parallel), −0.21 (4 at 7.99 Å, half opposed), −0.04 (4 at 7.99 Å, half opposed), +0.21 (2 at 8.12 Å, parallel).", "All of one atom's couplings add up to: U +8.54 meV. In such a sum each counts as positive where it favours this order. The model fades them out between 7 and 14 Å, and each sum is of the faded ones, though the chief couplings are given whole. In the model, parallel spins lie 0.53 meV per spin above this order, with the structure held.", "Cooled in UppASD, the model ends in another collinear order, 0.64 meV per spin below this order. That gain is 13.1% of the cooled state's energy. In that state the U–U pairs at 6.88 Å that are parallel in this order have a mean cosine of −1.00, and the U–U pairs at 7.99 Å that are parallel in this order have a mean cosine of −1.00.", "In a classical Monte Carlo (UppASD) the cooled state orders at 17 K, against 38 K in mean field. That state isn't the collinear order that was calculated. The Curie–Weiss temperature is +29 K for these classical spins.", "In our tests this response put near neighbours' couplings up to about 4 meV too far in favour of the order that it started from. With couplings as weak as these, that can decide whether the order is stable, and raise its temperature and its magnons' energies and speeds."]}, "run_times": {"this_property": ["r²SCAN single point (28 atoms, 24 k-points, spin-polarised, light settings): 20 s on 16 vCPUs (Intel Xeon).", "r²SCAN single point with exchange couplings (28 atoms, 48 k-points, spin-polarised): 15 min on 32 vCPUs (Intel Xeon).", "UppASD, classical Heisenberg Monte Carlo temperature scan with the model's ground state (4 spins and 140 couplings per cell, supercells of some thousands of spins): 37 s on 16 vCPUs (AMD EPYC).", "Together these used 8.4 vCPU-hours."]}}